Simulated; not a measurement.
{"formula": "Li2InAlTe4", "space_group": "I-4", "property": "spin–orbit splittings at the band edges", "method": {"name": "r²SCAN with spin–orbit coupling", "program": "dft", "known_error": "In our tests on 11 semiconductors with no atom heavier than tellurium, r²SCAN's split-off energies were typically 5% under the measured ones (in Carrier and Wei, arXiv:cond-mat/0403409), while its gaps are usually too narrow, and its spin splittings have had only one test against measurement (Sakano et al., arXiv:1205.3005)."}, "notes": ["The bands, and so the gap, were made self-consistent with spin–orbit coupling, with no atom moved.", "Coordinates of k are in the reciprocal axes of the conventional cell.", "The remaining notes are on the crystal's structure and ground state.", "The gap in r²SCAN+rVV10 is typically 20 to 30% too narrow, by our tests.", "With spin–orbit coupling a gap in r²SCAN+rVV10 is usually too narrow, so it needn't be nearer the real one than the gap without."], "structure": {"cell": {"a": 6.399, "c": 12.169}, "sites": [["Li", "2a", 0, 0, 0], ["Li", "2c", 0, 0.5, 0.25], ["In", "2b", 0, 0, 0.5], ["Al", "2d", 0, 0.5, 0.75], ["Te", "8g", 0.2365, 0.2547, 0.8694]], "relaxed_in": "r²SCAN+rVV10", "starting_structure": "a calculated one, made by putting other elements into a structure from the Materials Project or the Crystallography Open Database and relaxing it with the learned potential PET-OMat"}, "values": {"r²SCAN_gap_without_the_coupling_eV": 2.14, "r²SCAN_gap_with_the_coupling_eV": 1.92, "valence_top_at": "Γ", "conduction_bottom_at": "zone-boundary point k = (0, 0, 1)", "valence_split_off_energy_eV": 0.83, "valence_spin_splitting_meV": 0, "valence_spin_splitting_coefficient_α_eV_Å": 0.12, "conduction_spin_splitting_meV": 0, "conduction_spin_splitting_coefficient_α_eV_Å": 0.13}, "ground_state": {"method": "r²SCAN+rVV10", "program": "dft", "energy_above_hull_meV_per_atom": 0, "magnetic_order": "none"}, "notes_on_the_results": {"notes": ["Without the coupling, the valence edge at Γ has three levels within 102 meV. With it, the second pair of levels there lies 71 meV lower than the first, and the third 865 meV lower. That fits one threefold level which the crystal field has split, with a split-off energy of 826 meV, though the levels' orbitals weren't examined.", "Without the coupling, the conduction edge isn't a threefold level that lies clear of the other bands, so it gets no split-off energy.", "Spins at the valence edge: the band's two branches lie within 1 meV of each other. Near Γ they part by 2αk, with a linear coefficient α of 0.12 eV Å across [0 0 1] and next to nothing along it. The spins turn the opposite way to k as k goes round the point, in Dresselhaus's pattern. Their component along any one axis makes up at most 50% of their squared length, with each direction of k weighted by its splitting squared. Rashba's pattern makes up 0% of the spins' squared length, with the same weights.", "Spins at the conduction edge: the band's two branches lie within 1 meV of each other. Near the zone-boundary point k = (0, 0, 1) they part by 2αk, with a linear coefficient α of 0.13 eV Å across [0 0 1] and next to nothing along it. The spins turn the opposite way to k as k goes round the point, in Dresselhaus's pattern. Their component along any one axis makes up at most 50% of their squared length, with each direction of k weighted by its splitting squared. Rashba's pattern makes up 0% of the spins' squared length, with the same weights."]}, "run_times": {"this_property": ["r²SCAN single point, 2 runs (8 atoms): 9 s (36 k-points) and 27 s (144 k-points) on 4 vCPUs (Intel Xeon).", "r²SCAN single point with band energies, 2 runs (8 atoms, 36 k-points): 11 s (bands at 16 k-points) and 26 s (bands at 49 k-points) on 4 vCPUs (Intel Xeon).", "r²SCAN+SOC single point with band energies (8 atoms, 36 k-points, with a search for the band edges over many further k-points): 25 s on 16 vCPUs (Intel Xeon).", "Together these used 12 vCPU-minutes."]}}